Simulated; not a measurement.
{"formula": "Ag2FeF6", "space_group": "C2/m", "property": "band gap", "method": {"name": "HSE06, without phonons or spin–orbit coupling", "program": "dft", "known_error": "In our tests HSE06 and r²SCAN disagreed on which magnets are half-metals, as on Co₂MnSi and Co₂FeSi, and we have no test of one spin's gap against measurement."}, "notes": ["HSE06 exaggerates a metal's splitting of the spins, and can make a half-metal of one that really has no such gap, or no moments.", "The calculation keeps the crystal's symmetry, so it could miss a gap that needs orbitals or charges to order, or atoms to pair.", "The remaining notes are on the crystal's structure and ground state.", "r²SCAN+U can choose the wrong magnetic order, or give one to a crystal that really has none."], "caution": "The crystal's structure or ground state is in some doubt; see the notes after the results.", "structure": {"cell": {"a": 5.479, "b": 9.457, "c": 4.752, "beta": 94.23}, "sites": [["Ag", "4g", 0, 0.3438, 0], ["Fe", "2c", 0, 0, 0.5], ["F", "4i", 0.2789, 0, 0.2832], ["F", "8j", 0.1554, 0.1467, 0.7389]], "relaxed_in": "r²SCAN+U (U = 2.5 eV on Fe)", "starting_structure": "a calculated one, made by putting other elements into a structure from the Materials Project or the Crystallography Open Database and relaxing it with the learned potential PET-OMat"}, "values": {"band_gap_eV": 0.0, "gap_of_one_spin_eV": 4.47, "sizes_of_the_largest_moments_within_atomic_spheres_μB": {"Fe": 4.07, "Ag": 0.33}}, "ground_state": {"method": "r²SCAN+U", "program": "dft", "energy_above_hull_meV_per_atom": 39, "band_gap_eV": 0.0, "magnetic_order": "ferrimagnetic"}, "notes_on_the_results": {"notes": ["It is a half-metal in HSE06: the minority spin has a gap of 4.47 eV, with the Fermi level about 1.5 eV above the gap's lower edge.", "In r²SCAN+U it is a half-metal too.", "The remaining notes are on the crystal's structure and ground state.", "Another structure of this formula, one from OQMD in space group P4_2/mnm, lies 15 meV per atom below the crystal.", "The crystal comes out as a metal with its U, which suits insulators: a U favours moments, and an order of charges or orbitals that would open a gap can be missed."]}, "run_times": {"this_property": ["HSE06 single point with band energies, 2 runs (9 atoms, 126 k-points, bands at 14 k-points, spin-polarised): 5.0 to 5.6 min each on 16 vCPUs (AMD EPYC).", "PBEsol+U single point, 2 runs (9 atoms, 3×3×3 k-mesh, spin-polarised): 6 s each on 4 vCPUs (AMD EPYC).", "PBEsol+U search for the lowest filling of the orbitals (9 atoms, 3×3×3 k-mesh, spin-polarised, light settings): 3 s on 4 vCPUs (AMD EPYC).", "Together these used 2.8 vCPU-hours."]}}